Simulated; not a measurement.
{"formula": "Sr2Zn2Bi3", "space_group": "Cmcm", "property": "plasma frequency and Fermi velocity", "method": {"name": "r²SCAN+rVV10", "program": "The DFT code and BoltzTraP2 26.3.1", "known_error": "In our tests on 28 metals, its plasma frequencies missed the measured ones by 13% in the median and were mostly too high, most of all in the magnets Fe and FeSn, at 1.7 and 2.6 times the measured."}, "notes": ["BoltzTraP2 interpolated the bands from 651 irreducible k-points. The sums over the Fermi surface are at 300 K, without spin–orbit coupling. The plasma frequency is Drude's, unscreened. All electrons are taken to have one mean free path λ, which isn't calculated. Correlations that make electrons heavier are left out."], "caution": "The crystal's structure or ground state is in some doubt; see the notes after the results.", "structure": {"cell": {"a": 5.009, "b": 23.241, "c": 7.046}, "sites": [["Sr", "4c", 0, 0.0218, 0.25], ["Sr", "4c", 0, 0.8387, 0.25], ["Zn", "8f", 0, 0.3033, 0.5616], ["Bi", "4c", 0, 0.2225, 0.25], ["Bi", "8f", 0, 0.4189, 0.018]], "relaxed_in": "r²SCAN+rVV10", "starting_structure": "a calculated one from the Alexandria database"}, "values": {"plasma_frequency_eV": 3.75, "rms_fermi_velocity_1e5_m_per_s": 9.71, "resistivity_times_mean_free_path_1e-16_ohm_m2": 36.1, "lowest_plasma_frequency_eV": 1.07, "highest_plasma_frequency_eV": 5.08, "resistivity_times_mean_free_path_along_best_axis_1e-16_ohm_m2": 20.5, "resistivity_times_mean_free_path_along_worst_axis_1e-16_ohm_m2": 294}, "ground_state": {"method": "r²SCAN+rVV10", "program": "dft", "energy_above_hull_meV_per_atom": 88, "magnetic_order": "none"}, "notes_on_the_results": {"notes": ["The plasma frequency is 5.08 eV along c, 3.92 along a and 1.07 along b, with a root mean square of 3.75. On their own k-mesh, these sums have 0.17 states per eV and atom at the Fermi level.", "The resistivity times λ is 20.5 × 10⁻¹⁶ Ω m² along c, 32.4 along a and 294 along b, with a harmonic mean of 36.1.", "The remaining notes are on the crystal's structure and ground state.", "Another structure of this formula, one built by analogy with a form of Sr₂Zn₂As₃, in space group C2/m, lies 56 meV per atom below the crystal."]}, "run_times": {"this_property": ["r²SCAN+rVV10 single point with band energies, 7 runs (14 atoms, 120 k-points): from 16 s (bands at 50 k-points) to 70 s (bands at 320 k-points) on 16 vCPUs (Intel Xeon), summing to 5.5 min.", "BoltzTraP2, band interpolation and Boltzmann transport, 4 runs (14 atoms, 5 bands): from 4 s (50 irreducible k-points) to 6 s (651 irreducible k-points) on 4 vCPUs (Intel Xeon), summing to 20 s.", "Together these used 90 vCPU-minutes."]}}